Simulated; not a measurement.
{"material": "amorphous SiO₂/largely crystalline HfO₂ with an oxide layer of Ta, at 10.9×10¹⁴ cations/cm²", "family": "thinner and thicker dipole layers between amorphous silica and largely crystalline hafnia", "design": {"dopant": "Ta", "codopant": null, "share": 50, "cations": 12}, "added_cations_1e14_per_cm2": {"Ta": 10.88}, "method": "Learned potentials made this structure. NEP89 quenched the two films, and PET-MAD relaxed them, and then, with every mass set to 25 u, melted the middle of the stack at 5000 K, held it at 3200 K for 4.5 ps, cooled it to 1400 K in 9 ps and then to 100 K, and relaxed it. r²SCAN at 500 eV (PAW, Γ point, dipole correction) then relaxed it for up to 12 steps, towards 0.12 eV/Å. Atoms tagged 0 stayed where the potentials put them, and those tagged 2 moved as one body. The undoped stacks' and crystalline oxides' values were calculated beforehand in the DFT code, with the same PAW files. A threshold shift is the vacuum step of a blank, which is the same stack with a layer of HfO₂, less this stack's. The blank's layer has as many cations as this one. What HSE06 adds to the blank is taken from a blank with eight. No cell was tested for whether bonds still join the silica to the hafnia.", "check_against_measurements": "At this dose the method failed its check. With La, Al and Y, mean shifts from the blank were 0.37 V off, where predicting no shift gives 0.29, though the three came out in the measured order. From the stack with no layer, which wasn't the check's zero, they were 0.20 V off. The measured values were interpolated or scaled from other doses, and the other elements and quantities are unchecked at this one. Measured with Ta alone, in other stacks: about +0.1 V from a cap of unknown dose (Sato et al., VLSI Symposium 2008).", "limits": "There is no silicon channel, gate metal or fixed charge, and the layer was put at the interface by hand. The potentials have no explicit long-range electrostatics. PET-MAD's energies favour large dipoles more than r²SCAN's do, so it probably exaggerates differences between layers. The slab's free faces can set its gap. The melt's height is fixed by an assumed volume for each oxide, which the added thickness mostly repeats.", "note": "This is one small glass. Its step scatters from glass to glass by 0.6 to 1.2 V, depending on the layer, so only the mean of many is a prediction. A state's shares are as the DFT code divides it among the atoms, and another division would give other shares.", "zero_of_the_shifts": "The blank only adds HfO₂ to HfO₂, which should shift nothing, yet its vacuum step lies 0.41 ± 0.05 V from that of the stack with no layer, for an unknown cause. So the zero of these shifts is unsure by about that much, and those from the blank were mostly more negative than the measured ones. This layer's mean shift is negative from the blank and positive from the stack with no layer, so the calculation doesn't show which way it moves a threshold.", "threshold_shift_of_all_cells_V": {"mean": -0.365, "standard_error": 0.061, "cells": 128, "mean_from_the_stack_with_no_layer": 0.045}, "r2SCAN": {"vacuum_step_hafnia_less_silica_eV": -0.658, "slab_gap_eV": 3.44, "highest_filled_state_shares": {"O": 0.95, "Si": 0.0, "Hf": 0.05, "Ta": 0.0}, "lowest_empty_state_shares": {"O": 0.34, "Si": 0.0, "Hf": 0.03, "Ta": 0.63}, "threshold_shift_V": -0.086, "largest_force_left_eV_per_angstrom": 0.097, "dopants": {"Ta": {"effective_coordination_number": 4.94, "oxygen_bond_angstrom": 1.93, "share_of_its_oxygens_on_Si": 0.23, "share_of_its_oxygens_on_Hf": 0.4}}, "Si_O_Si_bridges": 43, "oxygens_on_one_Si": 10, "O_O_bonds": 0}, "structure_from_the_learned_potentials": {"cell_angstrom": [10.5, 10.5, 31.0], "elements": "O O O Si O Si O Si O O O Si Si O Si O Si O O Si O O O Si Si O O O Si Si O Si O Si O Si O Si O Si O O Si O Si O O O O Si O O O O O O O O O O Si O Si O Si O O O O O Si O Hf Hf O Hf O O O O O O Hf O Hf Hf O Hf O Hf O O O O O Hf Hf Hf O O Hf O Hf O O O O Hf Hf O O O Hf O O O Hf O O Hf O O O Hf O O O O O O Hf O Hf O O O Hf O O Hf O O Hf O O O Ta Ta Ta O O Ta Ta O O O Ta O O O O O O O O O Ta Ta O Ta Ta O O O O O O O O O O O O Ta Ta O", "tags": "111010011010001111101001000000111001010101100100101101010011110010001110222112122122121111221112111212121121212122121122212221212111212212121221111111111111111111111111111111111111111111", "positions_angstrom": [[2.939, 5.701, 9.946], [2.533, 0.474, 11.628], [4.471, 0.265, 9.783], [3.048, 6.274, 8.429], [6.067, 6.242, 9.95], [3.704, 4.766, 5.964], [3.866, 1.414, 7.474], [3.359, 9.958, 10.679], [10.337, 8.889, 12.426], [5.513, 8.206, 5.349], [3.254, 3.933, 11.896], [8.765, 9.824, 6.282], [5.03, 0.634, 8.291], [2.208, 0.648, 5.525], [3.326, 7.676, 12.833], [6.89, 1.967, 11.654], [5.659, 7.416, 8.952], [8.182, 8.996, 11.098], [8.629, 1.767, 9.798], [8.962, 6.721, 6.473], [4.346, 6.444, 12.878], [8.94, 5.704, 7.753], [10.147, 10.12, 5.437], [5.944, 6.196, 12.984], [7.987, 1.631, 8.268], [7.657, 6.452, 5.502], [0.04, 3.918, 8.91], [5.44, 9.821, 7.4], [5.764, 9.775, 5.793], [8.961, 4.293, 8.549], [3.747, 8.681, 11.631], [6.633, 8.809, 11.403], [0.935, 1.384, 8.999], [3.611, 1.467, 5.874], [2.461, 5.691, 5.361], [5.962, 1.112, 12.664], [8.666, 0.412, 7.472], [8.489, 1.999, 11.424], [1.766, 6.825, 7.608], [1.006, 10.28, 9.05], [6.324, 6.992, 7.546], [7.89, 4.387, 9.818], [3.534, 4.224, 10.324], [6.371, 1.542, 8.341], [6.106, 6.777, 5.941], [9.29, 0.708, 12.019], [8.414, 3.063, 7.619], [5.112, 5.533, 5.538], [2.257, 9.452, 9.646], [1.471, 6.856, 5.999], [6.058, 8.675, 9.882], [10.246, 9.761, 9.899], [4.819, 0.511, 5.197], [9.365, 5.452, 15.737], [8.879, 8.308, 6.878], [5.121, 3.917, 10.053], [3.632, 4.993, 7.584], [3.628, 3.132, 5.551], [1.876, 6.938, 12.556], [1.016, 2.662, 11.309], [9.533, 9.779, 11.323], [6.502, 4.951, 12.089], [1.202, 9.896, 5.944], [1.726, 8.403, 5.464], [6.443, 4.783, 10.462], [1.096, 9.805, 7.548], [4.09, 7.516, 8.627], [7.354, 10.024, 5.465], [9.005, 3.249, 12.341], [2.628, 3.223, 9.426], [1.063, 2.839, 9.682], [10.402, 6.494, 5.731], [4.11, 9.418, 25.369], [9.367, 9.413, 25.381], [5.257, 0.665, 25.803], [3.132, 9.603, 21.656], [1.849, 4.475, 21.819], [0.331, 2.413, 23.984], [3.655, 9.412, 16.837], [5.583, 5.917, 23.984], [5.253, 4.168, 25.798], [4.191, 0.967, 18.746], [4.106, 5.914, 25.368], [8.113, 2.413, 23.798], [8.43, 9.276, 21.737], [1.448, 0.665, 24.266], [5.174, 3.282, 15.601], [8.309, 9.412, 18.434], [4.745, 7.605, 18.592], [8.481, 5.855, 21.702], [0.334, 9.414, 23.986], [8.108, 5.916, 23.797], [9.849, 9.258, 20.134], [9.57, 7.63, 22.018], [1.848, 9.47, 20.075], [1.443, 7.664, 24.262], [5.741, 7.52, 20.479], [6.214, 4.25, 19.577], [6.981, 7.607, 22.189], [2.817, 0.67, 25.741], [0.472, 0.58, 20.436], [0.01, 7.659, 25.796], [3.151, 6.07, 21.705], [5.253, 7.665, 25.799], [2.204, 4.404, 18.806], [4.752, 5.606, 20.509], [8.071, 0.665, 25.759], [3.334, 6.177, 18.238], [4.108, 2.414, 25.371], [4.82, 2.856, 20.204], [2.856, 5.911, 23.779], [5.508, 0.636, 16.615], [1.444, 4.163, 24.264], [2.862, 9.426, 23.781], [9.651, 4.194, 21.905], [5.588, 9.418, 23.989], [8.507, 2.536, 21.734], [6.683, 0.341, 18.954], [2.814, 4.166, 25.737], [9.365, 2.41, 25.38], [0.328, 5.912, 23.98], [7.443, 8.673, 20.046], [8.068, 7.665, 25.754], [6.698, 4.165, 24.28], [0.01, 4.162, 25.798], [7.065, 4.164, 22.04], [2.861, 2.412, 23.78], [6.943, 5.802, 17.252], [2.814, 7.667, 25.731], [1.542, 0.428, 22.133], [0.604, 7.734, 20.542], [9.411, 0.637, 21.796], [9.362, 5.911, 25.38], [6.973, 3.149, 17.65], [8.067, 4.164, 25.754], [8.117, 9.422, 23.798], [0.653, 4.191, 20.256], [0.014, 0.662, 25.801], [1.745, 7.676, 22.18], [6.703, 0.666, 24.283], [4.268, 7.813, 21.844], [5.587, 2.415, 23.99], [6.698, 7.666, 24.281], [0.001, 2.36, 17.265], [0.53, 7.862, 15.008], [0.05, 3.067, 14.788], [1.205, 1.862, 15.943], [2.63, 2.191, 12.417], [8.735, 2.338, 18.216], [4.239, 0.737, 21.754], [3.1, 8.424, 14.273], [5.169, 9.714, 18.003], [0.23, 7.315, 13.312], [9.251, 7.651, 17.839], [4.942, 9.552, 20.097], [4.709, 4.436, 18.119], [5.536, 5.016, 16.125], [6.599, 7.573, 12.452], [6.602, 1.122, 14.143], [1.21, 10.448, 16.025], [9.618, 5.837, 13.174], [6.887, 0.684, 21.926], [1.993, 7.4, 17.228], [4.492, 1.737, 12.676], [2.139, 1.968, 14.171], [2.698, 2.386, 16.925], [6.586, 1.9, 15.874], [2.181, 8.738, 15.947], [7.446, 2.578, 19.982], [9.199, 4.071, 14.078], [3.326, 2.682, 18.756], [1.93, 2.081, 19.802], [2.28, 6.666, 19.95], [7.28, 5.941, 20.016], [6.234, 5.84, 14.535], [7.718, 3.471, 14.916], [9.27, 4.317, 18.39], [9.991, 2.509, 20.114], [6.709, 8.904, 17.314], [8.232, 1.258, 16.643], [9.397, 0.591, 18.756], [10.165, 5.971, 20.173], [3.977, 5.948, 16.223], [8.799, 5.875, 17.405], [5.595, 1.008, 20.503], [5.976, 10.08, 12.132]]}, "structure_after_r2SCAN": {"cell_angstrom": [10.5, 10.5, 31.0], "elements": "O O O Si O Si O Si O O O Si Si O Si O Si O O Si O O O Si Si O O O Si Si O Si O Si O Si O Si O Si O O Si O Si O O O O Si O O O O O O O O O O Si O Si O Si O O O O O Si O Hf Hf O Hf O O O O O O Hf O Hf Hf O Hf O Hf O O O O O Hf Hf Hf O O Hf O Hf O O O O Hf Hf O O O Hf O O O Hf O O Hf O O O Hf O O O O O O Hf O Hf O O O Hf O O Hf O O Hf O O O Ta Ta Ta O O Ta Ta O O O Ta O O O O O O O O O Ta Ta O Ta Ta O O O O O O O O O O O O Ta Ta O", "tags": "111010011010001111101001000000111001010101100100101101010011110010001110222112122122121111221112111212121121212122121122212221212111212212121221111111111111111111111111111111111111111111", "positions_angstrom": [[2.929, 5.705, 9.94], [2.521, 0.455, 11.588], [4.476, 0.268, 9.775], [3.048, 6.274, 8.429], [6.061, 6.251, 9.947], [3.704, 4.766, 5.964], [3.866, 1.414, 7.474], [3.362, 9.947, 10.652], [10.362, 8.933, 12.387], [5.513, 8.206, 5.349], [3.242, 3.953, 11.887], [8.765, 9.824, 6.282], [5.03, 0.634, 8.291], [2.208, 0.648, 5.525], [3.341, 7.669, 12.777], [6.896, 2.002, 11.549], [5.658, 7.417, 8.943], [8.202, 9.044, 11.039], [8.666, 1.764, 9.771], [8.962, 6.721, 6.473], [4.38, 6.454, 12.846], [8.94, 5.704, 7.753], [10.147, 10.12, 5.437], [5.981, 6.228, 12.934], [7.987, 1.631, 8.268], [7.657, 6.452, 5.502], [0.04, 3.918, 8.91], [5.44, 9.821, 7.4], [5.764, 9.775, 5.793], [8.961, 4.293, 8.549], [3.78, 8.665, 11.572], [6.658, 8.833, 11.344], [0.98, 1.404, 8.94], [3.611, 1.467, 5.874], [2.461, 5.691, 5.361], [5.978, 1.136, 12.557], [8.666, 0.412, 7.472], [8.503, 2.028, 11.386], [1.766, 6.825, 7.608], [1.032, 10.303, 9.039], [6.324, 6.992, 7.546], [7.884, 4.392, 9.801], [3.535, 4.237, 10.322], [6.371, 1.542, 8.341], [6.106, 6.777, 5.941], [9.274, 0.741, 12.022], [8.414, 3.063, 7.619], [5.112, 5.533, 5.538], [2.268, 9.44, 9.614], [1.471, 6.856, 5.999], [6.085, 8.693, 9.826], [10.266, 9.828, 9.892], [4.819, 0.511, 5.197], [9.405, 5.489, 15.654], [8.879, 8.308, 6.878], [5.116, 3.932, 10.031], [3.632, 4.993, 7.584], [3.628, 3.132, 5.551], [1.894, 6.946, 12.486], [1.011, 2.647, 11.274], [9.545, 9.826, 11.309], [6.512, 4.958, 12.063], [1.202, 9.896, 5.944], [1.726, 8.403, 5.464], [6.441, 4.787, 10.444], [1.096, 9.805, 7.548], [4.09, 7.516, 8.627], [7.354, 10.024, 5.465], [9.021, 3.296, 12.254], [2.642, 3.226, 9.425], [1.072, 2.843, 9.657], [10.402, 6.494, 5.731], [4.198, 9.473, 25.166], [9.455, 9.468, 25.179], [5.345, 0.72, 25.6], [3.2, 9.637, 21.457], [1.913, 4.539, 21.622], [0.419, 2.468, 23.782], [3.667, 9.465, 16.705], [5.67, 5.972, 23.782], [5.341, 4.223, 25.596], [4.237, 1.023, 18.598], [4.194, 5.969, 25.166], [8.201, 2.468, 23.596], [8.509, 9.333, 21.537], [1.536, 0.72, 24.064], [5.223, 3.343, 15.408], [8.351, 9.488, 18.232], [4.802, 7.658, 18.417], [8.566, 5.926, 21.507], [0.422, 9.47, 23.783], [8.196, 5.972, 23.595], [9.916, 9.323, 19.95], [9.658, 7.683, 21.812], [1.927, 9.52, 19.864], [1.531, 7.719, 24.06], [5.82, 7.578, 20.29], [6.29, 4.31, 19.433], [7.069, 7.656, 21.986], [2.905, 0.725, 25.539], [0.545, 0.626, 20.256], [0.098, 7.714, 25.594], [3.222, 6.128, 21.517], [5.34, 7.72, 25.597], [2.265, 4.461, 18.625], [4.828, 5.658, 20.32], [8.159, 0.72, 25.557], [3.392, 6.224, 18.076], [4.195, 2.469, 25.168], [4.887, 2.913, 20.033], [2.944, 5.966, 23.577], [5.506, 0.697, 16.454], [1.532, 4.218, 24.061], [2.95, 9.481, 23.579], [9.726, 4.262, 21.705], [5.676, 9.473, 23.787], [8.594, 2.585, 21.55], [6.734, 0.398, 18.772], [2.901, 4.221, 25.535], [9.453, 2.466, 25.178], [0.416, 5.967, 23.778], [7.512, 8.732, 19.848], [8.156, 7.721, 25.552], [6.786, 4.221, 24.078], [0.098, 4.217, 25.596], [7.139, 4.228, 21.817], [2.948, 2.468, 23.578], [6.996, 5.846, 17.146], [2.902, 7.722, 25.529], [1.622, 0.465, 21.93], [0.671, 7.793, 20.334], [9.488, 0.691, 21.618], [9.45, 5.966, 25.177], [6.991, 3.196, 17.491], [8.155, 4.219, 25.552], [8.205, 9.478, 23.596], [0.708, 4.237, 20.072], [0.102, 0.717, 25.599], [1.824, 7.738, 21.973], [6.79, 0.721, 24.081], [4.35, 7.86, 21.65], [5.675, 2.47, 23.788], [6.785, 7.721, 24.078], [0.029, 2.436, 17.133], [0.551, 7.884, 14.934], [0.146, 3.144, 14.655], [1.242, 1.889, 15.845], [2.641, 2.184, 12.358], [8.77, 2.383, 18.068], [4.316, 0.77, 21.58], [3.12, 8.465, 14.185], [5.211, 9.757, 17.832], [0.246, 7.341, 13.242], [9.298, 7.736, 17.67], [5.011, 9.6, 19.913], [4.767, 4.479, 17.963], [5.587, 5.048, 16.021], [6.628, 7.597, 12.38], [6.65, 1.158, 14.015], [1.191, 10.476, 15.97], [9.627, 5.878, 13.069], [6.965, 0.733, 21.73], [2.021, 7.438, 17.118], [4.506, 1.747, 12.561], [2.19, 1.902, 14.101], [2.744, 2.422, 16.788], [6.611, 1.946, 15.738], [2.184, 8.782, 15.847], [7.508, 2.616, 19.808], [9.255, 4.129, 13.992], [3.392, 2.748, 18.608], [1.986, 2.153, 19.64], [2.355, 6.72, 19.77], [7.368, 6.012, 19.814], [6.342, 5.916, 14.47], [7.79, 3.493, 14.82], [9.283, 4.344, 18.273], [10.053, 2.552, 19.951], [6.748, 8.98, 17.111], [8.249, 1.285, 16.509], [9.461, 0.649, 18.585], [10.229, 6.033, 19.936], [4.03, 5.989, 16.065], [8.846, 5.941, 17.32], [5.652, 1.064, 20.324], [5.985, 10.099, 12.059]]}, "run_times": ["melt and quench of 2 cells with the learned potential PET-MAD, 64 runs (186 atoms): 2,757 to 5,511 s each on 4 vCPUs (AMD EPYC, Intel Xeon).", "r²SCAN relaxation, 128 runs (186 atoms): 140 to 1,916 s each on 16 vCPUs (AMD EPYC, Intel Xeon).", "HSE06 single point, 4 runs (186 atoms): 699 to 1,373 s each on 16 vCPUs (AMD EPYC, Intel Xeon)."]}